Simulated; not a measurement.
{"material": "amorphous SiO₂/largely crystalline HfO₂ with an oxide layer of 50% Al and 50% Mg", "family": "dipole layers between amorphous silica and largely crystalline hafnia", "design": {"dopant": "Al", "codopant": "Mg", "share": 50}, "added_cations_1e14_per_cm2": {"Al": 3.63, "Mg": 3.63}, "method": "Learned potentials made this structure. NEP89 quenched the two films, and PET-MAD relaxed them, and then, with every mass set to 25 u, melted the middle of the stack at 5000 K, held it at 3200 K for 4.5 ps, cooled it to 1400 K in 9 ps and then to 100 K, and relaxed it. r²SCAN at 500 eV (PAW, Γ point, dipole correction) then relaxed it for up to 12 steps, towards 0.12 eV/Å. Atoms tagged 0 stayed where the potentials put them, and those tagged 2 moved as one body. The undoped stacks' and crystalline oxides' values were calculated beforehand in the DFT code, with the same PAW files. A threshold shift is the vacuum step of a blank, which is the same stack with a layer of HfO₂, less this stack's.", "check_against_measurements": "This method missed its check: for six elements, differences between mean shifts were 0.32 V off, where 0.25 was allowed and predicting no change gives 0.44. That supports a large change's direction, and not its size. The other quantities are unchecked. Measured with Al alone, in other stacks: +40 mV for each 10¹⁴/cm² (Suarez-Segovia et al., IEEE Electron Device Letters), and +0.12 V for 0.56 nm of its oxide (Zheng et al., IEEE Transactions on Electron Devices, 2022).", "limits": "There is no silicon channel, gate metal or fixed charge, and the layer was put at the interface by hand. The potentials have no explicit long-range electrostatics. PET-MAD's energies favour large dipoles more than r²SCAN's do, so it probably exaggerates differences between layers. The slab's free faces can set its gap. The melt's height is fixed by an assumed volume for each oxide, which the added thickness mostly repeats.", "note": "This is one small glass. Its step scatters from glass to glass by 0.6 to 1.2 V, depending on the layer, so only the mean of many is a prediction. A state's shares are as the DFT code divides it among the atoms, and another division would give other shares.", "zero_of_the_shifts": "The blank only adds HfO₂ to HfO₂, which should shift nothing, yet its vacuum step lies 0.26 ± 0.05 V from that of the stack with no layer, for an unknown cause. So the zero of these shifts is unsure by about that much, and those from the blank were mostly more negative than the measured ones.", "threshold_shift_of_all_cells_V": {"mean": -0.264, "standard_error": 0.083, "cells": 128, "mean_from_the_stack_with_no_layer": 0.0}, "r2SCAN": {"vacuum_step_hafnia_less_silica_eV": -1.361, "slab_gap_eV": 3.967, "highest_filled_state_shares": {"O": 0.95, "Si": 0.02, "Hf": 0.01, "Al": 0.0, "Mg": 0.02}, "lowest_empty_state_shares": {"O": 0.47, "Si": 0.0, "Hf": 0.51, "Al": 0.0, "Mg": 0.01}, "threshold_shift_V": -0.283, "largest_force_left_eV_per_angstrom": 0.11, "dopants": {"Al": {"effective_coordination_number": 3.93, "oxygen_bond_angstrom": 1.763, "share_of_its_oxygens_on_Si": 0.43, "share_of_its_oxygens_on_Hf": 0.57}, "Mg": {"effective_coordination_number": 4.33, "oxygen_bond_angstrom": 2.013, "share_of_its_oxygens_on_Si": 0.25, "share_of_its_oxygens_on_Hf": 0.62}}, "Si_O_Si_bridges": 43, "oxygens_on_one_Si": 10, "O_O_bonds": 0}, "structure_from_the_learned_potentials": {"cell_angstrom": [10.5, 10.5, 28.0], "elements": "O O O O O O Si Si Si O O O Si O Si Si Si Si O O O O O Si O O O Si O O Si O O O Si O O O Si O O Si O O O O O Si Si O Si O O O O O Si O O Si O Si O Si Si Si O O Si O O O O Hf Hf O Hf Hf O O Hf O O O Hf O O O O O O O Hf O Hf O O O O O Hf Hf O O O Hf Hf Hf O Hf O Hf O O O Hf O Hf O O O O O Hf O O O O O Hf O O Hf O Hf O O O Hf O O Hf Hf O Al O Mg Al Mg Al O O O O O O O O Mg Mg Al O", "tags": "110011000000110100011000011101011011011011000001000010111000010101010111122221121222212121222121212221222112111121121212212111122212111111112212111111111111111111", "positions_angstrom": [[1.439, 5.25, 11.774], [3.74, 5.351, 10.671], [2.245, 6.961, 5.954], [9.739, 0.756, 5.167], [0.832, 1.136, 11.081], [6.883, 10.273, 10.233], [4.377, 3.445, 6.735], [8.325, 4.834, 6.516], [2.793, 5.748, 6.882], [3.972, 4.904, 6.103], [1.731, 2.239, 8.806], [9.006, 8.667, 5.495], [3.986, 1.654, 11.34], [4.055, 9.19, 12.905], [6.05, 4.673, 8.744], [7.742, 0.406, 11.476], [5.438, 9.182, 6.572], [8.047, 7.608, 6.292], [8.058, 1.578, 6.938], [2.82, 2.719, 10.984], [3.89, 7.926, 10.399], [2.16, 9.079, 7.705], [0.265, 2.458, 6.744], [9.608, 6.411, 8.527], [4.755, 3.789, 8.296], [6.862, 3.927, 9.92], [5.65, 7.303, 12.265], [0.29, 10.144, 11.289], [3.973, 8.956, 5.896], [6.746, 4.264, 12.599], [6.451, 1.424, 6.816], [7.914, 2.037, 11.392], [3.745, 4.478, 13.253], [10.213, 9.863, 7.374], [10.44, 4.998, 11.259], [0.147, 3.54, 10.546], [1.187, 9.284, 5.297], [5.664, 6.171, 9.2], [2.997, 5.38, 12.132], [9.506, 5.06, 7.628], [9.724, 5.95, 10.117], [10.077, 5.759, 14.138], [5.422, 9.258, 8.215], [1.712, 4.614, 7.354], [3.032, 2.526, 6.622], [6.487, 8.022, 6.165], [5.645, 2.652, 6.104], [4.135, 6.526, 9.604], [9.346, 2.083, 6.078], [3.34, 6.514, 8.195], [2.411, 8.58, 6.169], [6.914, 4.845, 7.363], [6.911, 0.047, 12.805], [8.411, 7.38, 7.901], [3.021, 6.899, 12.7], [9.197, 10.178, 11.555], [1.341, 2.463, 10.35], [0.404, 7.352, 8.298], [8.251, 6.157, 5.579], [1.647, 2.975, 7.376], [6.047, 0.08, 6.012], [4.17, 7.81, 12.03], [5.942, 1.275, 8.349], [6.785, 3.234, 11.381], [10.173, 9.781, 5.753], [5.582, 0.006, 9.289], [8.738, 3.546, 5.594], [4.29, 0.466, 10.231], [0.667, 8.96, 8.318], [5.402, 2.368, 11.588], [0.589, 9.364, 9.898], [3.604, 1.143, 12.859], [7.284, 6.657, 17.011], [2.069, 4.355, 21.3], [9.066, 4.349, 21.306], [0.318, 0.214, 21.009], [0.323, 6.938, 22.402], [7.306, 8.065, 18.685], [5.634, 9.448, 19.142], [7.321, 5.464, 21.022], [0.405, 8.998, 14.867], [7.321, 0.215, 21.015], [5.572, 5.795, 22.833], [0.302, 2.935, 20.818], [3.819, 1.686, 22.401], [8.952, 6.813, 18.904], [2.068, 0.546, 22.819], [9.19, 10.021, 15.317], [5.566, 2.983, 22.786], [0.538, 1.564, 17.006], [2.078, 8.238, 22.765], [3.837, 8.188, 20.813], [0.314, 1.687, 22.401], [10.162, 7.368, 13.999], [3.828, 6.941, 22.401], [9.388, 4.057, 18.91], [9.073, 8.236, 22.779], [5.525, 1.716, 18.748], [2.074, 5.799, 22.825], [2.061, 2.985, 22.768], [5.573, 9.6, 21.297], [0.162, 8.103, 18.692], [9.069, 0.54, 22.826], [3.822, 0.215, 21.007], [5.578, 8.237, 22.776], [7.448, 2.55, 18.636], [5.613, 0.281, 17.275], [5.572, 4.35, 21.309], [2.046, 8.961, 19.088], [3.712, 2.852, 18.609], [2.0, 3.942, 19.125], [5.425, 5.396, 17.443], [5.564, 0.54, 22.824], [3.889, 9.545, 17.253], [5.637, 6.891, 18.878], [7.317, 1.687, 22.408], [7.258, 4.198, 17.456], [9.068, 9.6, 21.299], [2.023, 10.383, 15.008], [9.076, 5.793, 22.83], [3.827, 2.936, 20.82], [0.426, 9.331, 17.068], [3.825, 5.462, 21.016], [2.119, 0.183, 17.194], [7.184, 9.298, 17.135], [5.234, 4.245, 19.098], [5.374, 2.851, 14.626], [9.06, 2.984, 22.784], [7.315, 2.933, 20.823], [2.071, 9.604, 21.293], [9.093, 9.309, 19.116], [0.319, 5.461, 21.016], [3.987, 8.183, 18.702], [2.209, 1.332, 18.931], [0.446, 2.504, 18.791], [9.186, 1.529, 18.976], [7.437, 1.31, 17.096], [0.467, 6.322, 17.523], [2.03, 6.013, 16.314], [0.869, 5.096, 14.9], [0.317, 8.186, 20.816], [7.325, 6.94, 22.408], [8.943, 5.409, 17.496], [7.327, 8.185, 20.818], [5.474, 4.382, 13.811], [7.276, 8.069, 14.568], [9.277, 0.341, 17.281], [7.264, 6.49, 15.217], [5.652, 1.212, 13.757], [2.703, 10.213, 13.377], [8.822, 5.547, 15.249], [1.094, 9.656, 12.672], [3.649, 6.675, 17.42], [3.683, 4.226, 16.855], [5.943, 10.434, 15.222], [5.807, 5.528, 15.165], [3.72, 1.552, 16.827], [1.846, 7.702, 15.509], [6.11, 8.838, 13.261], [3.692, 2.896, 15.423], [7.507, 9.578, 15.412], [9.647, 5.09, 12.692]]}, "structure_after_r2SCAN": {"cell_angstrom": [10.5, 10.5, 28.0], "elements": "O O O O O O Si Si Si O O O Si O Si Si Si Si O O O O O Si O O O Si O O Si O O O Si O O O Si O O Si O O O O O Si Si O Si O O O O O Si O O Si O Si O Si Si Si O O Si O O O O Hf Hf O Hf Hf O O Hf O O O Hf O O O O O O O Hf O Hf O O O O O Hf Hf O O O Hf Hf Hf O Hf O Hf O O O Hf O Hf O O O O O Hf O O O O O Hf O O Hf O Hf O O O Hf O O Hf Hf O Al O Mg Al Mg Al O O O O O O O O Mg Mg Al O", "tags": "110011000000110100011000011101011011011011000001000010111000010101010111122221121222212121222121212221222112111121121212212111122212111111112212111111111111111111", "positions_angstrom": [[1.367, 5.136, 11.704], [3.695, 5.328, 10.643], [2.245, 6.961, 5.954], [9.739, 0.756, 5.167], [0.83, 1.147, 11.076], [6.84, 10.259, 10.217], [4.377, 3.445, 6.735], [8.325, 4.834, 6.516], [2.793, 5.748, 6.882], [3.972, 4.904, 6.103], [1.731, 2.239, 8.806], [9.006, 8.667, 5.495], [3.954, 1.682, 11.267], [3.943, 9.192, 12.77], [6.05, 4.673, 8.744], [7.727, 0.398, 11.427], [5.438, 9.182, 6.572], [8.047, 7.608, 6.292], [8.058, 1.578, 6.938], [2.784, 2.757, 10.96], [3.865, 7.909, 10.364], [2.16, 9.079, 7.705], [0.265, 2.458, 6.744], [9.608, 6.411, 8.527], [4.755, 3.789, 8.296], [6.908, 3.893, 9.853], [5.5, 7.236, 12.337], [0.264, 10.158, 11.232], [3.973, 8.956, 5.896], [6.71, 4.301, 12.482], [6.451, 1.424, 6.816], [7.899, 2.027, 11.36], [3.653, 4.453, 13.214], [10.213, 9.863, 7.374], [10.369, 4.938, 11.174], [0.063, 3.5, 10.431], [1.187, 9.284, 5.297], [5.665, 6.155, 9.235], [2.904, 5.342, 12.075], [9.506, 5.06, 7.628], [9.688, 5.958, 10.094], [9.997, 5.74, 13.956], [5.422, 9.258, 8.215], [1.712, 4.614, 7.354], [3.032, 2.526, 6.622], [6.487, 8.022, 6.165], [5.645, 2.652, 6.104], [4.127, 6.507, 9.596], [9.346, 2.083, 6.078], [3.34, 6.514, 8.195], [2.411, 8.58, 6.169], [6.914, 4.845, 7.363], [6.916, 0.04, 12.76], [8.411, 7.38, 7.901], [2.861, 6.872, 12.607], [9.177, 10.182, 11.46], [1.306, 2.472, 10.326], [0.404, 7.352, 8.298], [8.251, 6.157, 5.579], [1.647, 2.975, 7.376], [6.047, 0.08, 6.012], [4.053, 7.766, 11.996], [5.942, 1.275, 8.349], [6.785, 3.228, 11.314], [10.173, 9.781, 5.753], [5.553, 0.009, 9.269], [8.738, 3.546, 5.594], [4.24, 0.483, 10.174], [0.667, 8.96, 8.318], [5.388, 2.37, 11.504], [0.598, 9.382, 9.869], [3.581, 1.173, 12.785], [7.234, 6.762, 16.723], [1.99, 4.416, 20.944], [8.988, 4.41, 20.95], [0.239, 0.275, 20.652], [0.244, 7.0, 22.045], [7.246, 8.153, 18.342], [5.568, 9.525, 18.787], [7.242, 5.525, 20.665], [0.349, 8.981, 14.629], [7.242, 0.276, 20.659], [5.493, 5.856, 22.476], [0.223, 2.996, 20.461], [3.74, 1.747, 22.045], [8.868, 6.886, 18.627], [1.989, 0.607, 22.462], [9.165, 10.107, 14.984], [5.487, 3.044, 22.43], [0.45, 1.565, 16.705], [1.999, 8.3, 22.408], [3.758, 8.249, 20.457], [0.235, 1.748, 22.044], [10.109, 7.338, 13.754], [3.748, 7.002, 22.044], [9.28, 4.114, 18.608], [8.994, 8.297, 22.422], [5.439, 1.781, 18.411], [1.994, 5.86, 22.468], [1.982, 3.046, 22.411], [5.494, 9.661, 20.94], [0.079, 8.14, 18.374], [8.99, 0.602, 22.47], [3.743, 0.276, 20.65], [5.498, 8.298, 22.42], [7.353, 2.625, 18.273], [5.535, 0.331, 16.976], [5.493, 4.411, 20.953], [1.968, 9.076, 18.736], [3.619, 2.917, 18.252], [1.907, 4.029, 18.747], [5.341, 5.483, 17.142], [5.485, 0.601, 22.468], [3.826, 9.592, 16.916], [5.569, 6.978, 18.549], [7.238, 1.748, 22.052], [7.168, 4.298, 17.15], [8.989, 9.661, 20.943], [1.938, 10.407, 14.832], [8.997, 5.854, 22.474], [3.748, 2.997, 20.464], [0.328, 9.328, 16.754], [3.746, 5.524, 20.66], [2.036, 0.21, 16.947], [7.195, 9.425, 16.819], [5.144, 4.3, 18.757], [5.355, 2.899, 14.487], [8.981, 3.045, 22.428], [7.236, 2.994, 20.467], [1.992, 9.665, 20.937], [9.032, 9.378, 18.786], [0.24, 5.522, 20.659], [3.912, 8.25, 18.366], [2.117, 1.418, 18.644], [0.351, 2.561, 18.451], [9.082, 1.597, 18.623], [7.334, 1.414, 16.713], [0.379, 6.362, 17.241], [1.965, 5.994, 16.073], [0.775, 5.05, 14.701], [0.238, 8.247, 20.459], [7.246, 7.001, 22.052], [8.861, 5.491, 17.224], [7.248, 8.246, 20.462], [5.436, 4.426, 13.679], [7.286, 8.138, 14.311], [9.188, 0.404, 16.947], [7.212, 6.568, 14.946], [5.643, 1.281, 13.612], [2.654, 10.246, 13.259], [8.727, 5.575, 15.024], [1.066, 9.626, 12.568], [3.547, 6.714, 17.173], [3.578, 4.298, 16.501], [5.808, 10.38, 14.947], [5.738, 5.628, 14.95], [3.599, 1.613, 16.512], [1.792, 7.675, 15.245], [5.919, 8.892, 13.209], [3.557, 2.96, 15.049], [7.484, 9.685, 15.081], [9.538, 5.002, 12.562]]}, "run_times": ["melt and quench of 2 cells with the learned potential PET-MAD, 64 runs (162 atoms): 2,383 to 5,736 s each on 4 vCPUs (AMD EPYC, Intel Xeon).", "r²SCAN relaxation, 128 runs (162 atoms): 90 to 1,083 s each on 16 vCPUs (AMD EPYC, Intel Xeon).", "HSE06 single point, 4 runs (162 atoms): 473 to 665 s each on 16 vCPUs (AMD EPYC, Intel Xeon)."]}